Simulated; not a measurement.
{"formula": "Ca2IrSb2", "space_group": "C2/m", "property": "Mössbauer parameters", "of": {"nucleus": "193Ir"}, "method": {"name": "r²SCAN+rVV10", "program": "dft", "known_error": "These runs use's own PAW data, which differ from the ground state's."}, "notes": ["Spin–orbit coupling is left out, which can move the gradients at and beside Ir and Sb. In our tests it moved some heavy elements' by next to nothing, and Bi's in Bi₂Se₃ by over half."], "structure": {"cell": {"a": 10.98, "b": 4.566, "c": 11.092, "beta": 116.92}, "sites": [["Ca", "4i", 0.0032, 0, 0.3353], ["Ca", "4i", 0.1867, 0, 0.1212], ["Ir", "4i", 0.2774, 0, 0.6601], ["Sb", "4i", 0.3381, 0, 0.4465], ["Sb", "4i", 0.4821, 0, 0.1245]], "relaxed_in": "r²SCAN+rVV10", "starting_structure": "a calculated one from the Alexandria database"}, "values": {"sites": {"Ir": {"isomer_shift_mm_per_s": -0.31, "quadrupole_splitting_mm_per_s": 1.85, "Vzz_1e21_V_per_m2": 11.9, "asymmetry": 0.2, "Vzz_axis": "at 88° to its shortest bond (to Sb)"}}}, "ground_state": {"method": "r²SCAN+rVV10", "program": "dft", "energy_above_hull_meV_per_atom": 67, "magnetic_order": "none"}, "notes_on_the_results": {"notes": ["The parameters are for atoms at rest. Velocities are for the γ ray of 73 keV. The splitting has the sign of eQVzz, for the ground level's tabulated quadrupole moment Q of +751 mb (Stone, IAEA, INDC(NDS)-0833, 2021).", "By Löwdin's projections in the DFT code, Ir's d orbitals hold 8.29 electrons, and dxy + dx²−y² − (dxz + dyz)/2 − dz² is −0.01, with z along the axis of Vzz. These counts move charge from anions to cations, so they compare only between sites with like neighbours, and to about 0.03 electron. A positive imbalance makes Vzz more positive, but uneven p orbitals, which aren't counted, often outweigh it.", "The isomer shift is against Ir metal, from the density at the nucleus by a straight line that is fitted to the measured shifts of 7 sites. So few sites make the known error itself unsure, and five of them are complex ions, which we calculated in salts of our own choice."]}, "run_times": {"this_property": ["r²SCAN+rVV10 single point with electric field gradients (10 atoms, 1,620 k-points): 42 s on 16 vCPUs (Intel Xeon).", "r²SCAN+rVV10 single point with electric field gradients on a coarser k-mesh as a check (10 atoms, 960 k-points): 3.6 min on 4 vCPUs (Intel Xeon).", "r²SCAN+rVV10 single point (10 atoms, 450 k-points): 24 s on 16 vCPUs (AMD EPYC).", "Together these used 32 vCPU-minutes."]}}